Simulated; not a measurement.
{"formula": "MnAgAuGa", "space_group": "P-4m2", "property": "magnetic ground state among collinear orders", "method": {"name": "r²SCAN", "program": "dft", "known_error": "On metals of V to Ni other than oxides and halides in our tests, it told rightly whether a magnet has a net moment or is an antiferromagnet in 82 of 96, made strong magnets' net moments 14% too large on average, and gave moments to 13 of 22 that have no magnetic order. Its competing phases and elements may have used any of our builds. Put on one zero, their energies agreed within 0.13 meV per atom in nine of ten, but about one magnetic run in fifty ended in another state."}, "notes": ["The moments are spins alone, and a site's is that within a sphere whose radius is about 0.4 of its atom's shortest bond.", "A label such as Au2 counts that element's sites, in the structure's order.", "The values with spin–orbit coupling rest on a further run, with no atom moved and the spins started along c. All the others leave it out.", "Plain r²SCAN's moments in the antiferromagnetic metals that we tested were about right where the measured ones are large, but 1 to 2 μB too high where those are about 2 μB or less. Plain r²SCAN also gives moments, small or large, to many metals that have no magnetic order."], "caution": "Some of these results are doubtful; see the notes after them.", "structure": {"cell": {"a": 4.677, "c": 5.977}, "sites": [["Mn", "2g", 0, 0.5, 0.2465], ["Ag", "1a", 0, 0, 0], ["Ag", "1c", 0.5, 0.5, 0.5], ["Au", "1b", 0.5, 0.5, 0], ["Au", "1d", 0, 0, 0.5], ["Ga", "2g", 0, 0.5, 0.748]], "relaxed_in": "r²SCAN", "starting_structure": "a calculated one from the Alexandria database"}, "values": {"magnetic_order": "antiferromagnetic", "kind_of_order_is_decided_in_this_method": false, "net_moment_μB_per_formula_unit": 0.0, "site_moments_μB": {"Mn": [4.17, -4.17], "Au2": [0.06, -0.06]}, "with_spin_orbit": {"sizes_of_spin_moments_μB": {"Mn": 4.16}}, "without_it_on_the_same_k_points": {"sizes_of_spin_moments_μB": {"Mn": 4.16}}, "list_of_orders": [{"order": "parallel spins", "energy_meV_per_magnetic_atom": 0}, {"order": "the ground state's order (spins opposed in 1/3 of the Mn–Mn pairs at 4.52 Å and 1/3 at 6.39 Å)", "energy_meV_per_magnetic_atom": 18.4}, {"order": "spins opposed in 2/3 of the Mn–Mn pairs at 4.52 Å and none at 6.39 Å", "energy_meV_per_magnetic_atom": 23}, {"order": "spins opposed in half of the Mn–Mn pairs at 4.52 Å and all at 6.39 Å", "energy_meV_per_magnetic_atom": 67}]}, "ground_state": {"method": "r²SCAN", "program": "dft", "energy_above_hull_meV_per_atom": 81}, "notes_on_the_results": {"notes": ["By their coarse meshes of k-points, the list's energies can be several meV off.", "The crystal's structure is within 0.1 Å of space group I-4m2.", "The crystal's relaxation began in space group F-43m with 4 atoms in the primitive cell, and didn't keep that symmetry.", "The magnetic order is undecided, since the lowest states are too close to rank with confidence. One of them has a net moment of 4.2 μB per formula unit, and the values are for another. Spins are opposed in all of the Mn–Mn pairs at 4.43 Å and in none at 4.49 Å. The spins form (001) layers 3.0 Å apart, two up and two down. In the usual cubic axes of the undistorted crystal, they are (100) layers.", "This is the lowest state found from five collinear starts. The list's distances and energies, per Mn, are from rougher runs with fewer k-points, on the structure relaxed from parallel spins. With the two compared states relaxed and with the full k-points, this state lies 3.5 meV per Mn below parallel spins. The list leaves out further states, from +77 up.", "This order ends lower than in the list, after a relaxation that strains the crystal by up to 6.7%."]}}